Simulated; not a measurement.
{"material": "amorphous AlN", "defect": "Ge in place of Al", "method": "These results are calculated by density functional theory, in the hybrid HSE06 unless a key names another functional. The film is modelled by 6 periodic cells, with no surface, which were chosen from 12 for a low energy and a wide gap. First the learned potential PET-MAD-S 1.6 quenched them from the melt at about 100 K/ps, with springs to keep hot anions from pairing. r²SCAN then aged each by keeping whichever of over 100 local disturbances lowered it, and r²SCAN+rVV10 relaxed it to zero stress. Plain r²SCAN then relaxed its atoms once more. Each site is a random Al atom of a cell. The film only relaxes about the defect, and isn't melted or annealed with it, so an impurity that was there during growth may be bonded otherwise. Our plane-wave PAW DFT code relaxed each charge at fixed volume and spin, first in r²SCAN (500 eV) from distorted starts and from the neighbouring charges' structures, and then in HSE06 (450 eV) from the best of those, at the k-point (¼, ¼, ¼), with Γ too for the band edges. Spin–orbit coupling and zero-point motion are left out. Charged cells have Kumagai and Oba's correction, and vertical levels that of Gake et al., both in our own code, with the film's dielectric constants from perturbation theory in r²SCAN, at Γ in one to three of its cells.", "known_error": "In our tests, mostly on vacancies, H and main-group guests in oxides and nitrides, a site's thermodynamic level in HSE06 moved by 0.05 eV in VASP at the same structures (root mean square), by 0.2 in a cell four times as large, and by 0.2 with 60% more starts, which moved a mean of six sites by 0.1. Most hardly moved, and a few by 1 eV or more. Those starts moved HSE06's vertical levels by 0.4 eV, and formation energies in both HSE06 and r²SCAN by 0.2, apart from two sites in Si₃N₄. Where we compared them, HSE06's gaps of such cells lay from about 1.5 eV under measured ones (SiO₂ and AlN) to about 1 over (Nb₂O₅), so whether a level near an edge is in a real film's gap isn't settled.", "check_against_measurements": "We found no measured level of an identified defect in an amorphous nitride. In HSE06, eleven vertical levels in amorphous oxides were 0.9 eV from measured absorption, photoemission and detrapping energies (root mean square), which misses our bar of 0.6, though an absorption also has the attraction that these leave out. The error in a change was 1.2 eV, against 2.1 for predicting none. HSE06's thermodynamic levels in two silicate glasses failed against redox potentials in melts: under 80% of pairs were in order, and changes were worse than predicting none. A melt compensates each charge and these cells don't, and the errors follow the defect's charge, by about 1 eV for each unit.", "definitions": "A level is the Fermi level at which two relaxed charges are equal in energy, whatever barrier lies between them. A vertical level keeps the atoms of its first charge, and has no attraction between electron and hole. Each method's edges are its own highest filled and lowest empty levels of the same cell with nothing added. They can be tail states, and they and the film's own traps can lie on the miscoordinated atoms that a fast quench leaves. U is the level at which a charge gains an electron less that at which it loses one. It is given only at sites where every carrier is on or beside the defect, and the spin on the Ge changes in both steps with no bond between anions made or broken, so its mean needn't be the difference of the mean levels. A carrier counts as spread if under about half of it lies in a sphere of 15 atoms' volume. So small a cell can't hold a shallow, hydrogen-like state. A state with no unpaired electron is spin-restricted. Each method has its own state of each charge, which is the lowest that it found, except that one with a spread carrier has to be 0.7 eV lower to count, and one with a carrier trapped elsewhere 0.5 eV. Charges that weren't tried can be lower, as the film itself can trap further carriers. A bond is any contact within 0.45 Å of the covalent radii's sum that no third atom bridges at over 80°. Formation energies have the Fermi level at the method's own valence edge, and exchange atoms with Ge and fcc Al. They leave out what the glass itself gained, where undoing the defect shows a gain. If the Ge held all the change, its formal valence would be the charge plus 3.", "charges_tried": ["+1", "0", "−1"], "sites": 6, "levels": [{"charges": "+1/0", "above_valence_edge_in_hse06_ev": {"mean": 2.37, "standard_deviation": 0.51, "sites": 6}, "below_conduction_edge_in_hse06_ev": {"mean": 1.14, "standard_deviation": 0.49, "sites": 6}, "above_valence_edge_by_site_in_hse06_ev": [2.89, 2.45, 3.02, 1.98, 2.15, 1.75], "above_valence_edge_where_all_carriers_are_on_or_beside_the_defect_in_hse06_ev": {"mean": 2.24, "standard_deviation": 0.44, "sites": 5}, "above_valence_edge_in_r2scan_ev": {"mean": 1.67, "standard_deviation": 0.49, "sites": 6}, "notes_on_hse06": ["At 1 of the 6 sites a carrier lies mainly on the film's atoms beyond the defect's first neighbours at charge 0, in a trap that the film has anyway or that the defect made."]}, {"charges": "0/−1", "above_valence_edge_in_hse06_ev": {"mean": 1.99, "standard_deviation": 0.68, "sites": 6}, "below_conduction_edge_in_hse06_ev": {"mean": 1.53, "standard_deviation": 0.64, "sites": 6}, "above_valence_edge_by_site_in_hse06_ev": [2.62, 1.15, 2.84, 2.13, 1.31, 1.89], "above_valence_edge_where_all_carriers_are_on_or_beside_the_defect_in_hse06_ev": {"mean": 1.82, "standard_deviation": 0.6, "sites": 5}, "above_valence_edge_in_r2scan_ev": {"mean": 1.44, "standard_deviation": 0.69, "sites": 6}, "notes_on_hse06": ["At 1 of the 6 sites a carrier lies mainly on the film's atoms beyond the defect's first neighbours at charge 0 and −1, in a trap that the film has anyway or that the defect made."]}, {"charges": "+1/−1", "above_valence_edge_in_hse06_ev": {"mean": 2.18, "standard_deviation": 0.53, "sites": 6}, "below_conduction_edge_in_hse06_ev": {"mean": 1.33, "standard_deviation": 0.49, "sites": 6}, "above_valence_edge_by_site_in_hse06_ev": [2.76, 1.8, 2.93, 2.06, 1.73, 1.82], "above_valence_edge_where_all_carriers_are_on_or_beside_the_defect_in_hse06_ev": {"mean": 2.03, "standard_deviation": 0.42, "sites": 5}, "above_valence_edge_in_r2scan_ev": {"mean": 1.56, "standard_deviation": 0.53, "sites": 6}, "notes_on_hse06": ["At 1 of the 6 sites a carrier lies mainly on the film's atoms beyond the defect's first neighbours at charge −1, in a trap that the film has anyway or that the defect made."]}], "vertical_levels": [{"from_charge": "+1", "to_charge": "0", "above_valence_edge_in_hse06_ev": {"mean": 3.45, "standard_deviation": 0.14, "sites": 2}, "below_conduction_edge_in_hse06_ev": {"mean": 0.09, "standard_deviation": 0.05, "sites": 2}, "above_valence_edge_by_site_in_hse06_ev": [null, null, null, 3.55, null, 3.35], "notes_on_hse06": ["At 4 of the 6 sites there is no value, as a carrier lay away from the defect, the orbital nearest the gap wasn't the defect's, the changed state wasn't found on it, or a calculation failed. The mean leaves such sites out."]}, {"from_charge": "0", "to_charge": "+1", "above_valence_edge_in_hse06_ev": {"mean": 0.44, "standard_deviation": 0.52, "sites": 5}, "below_conduction_edge_in_hse06_ev": {"mean": 3.09, "standard_deviation": 0.41, "sites": 5}, "above_valence_edge_by_site_in_hse06_ev": [1.11, -0.15, null, 0.77, 0.02, 0.46], "notes_on_hse06": ["At 1 of the 6 sites it lies within the valence band.", "At 1 of the 6 sites there is no value, as a carrier lay away from the defect, the orbital nearest the gap wasn't the defect's, the changed state wasn't found on it, or a calculation failed. The mean leaves such sites out."]}, {"from_charge": "0", "to_charge": "−1", "above_valence_edge_in_hse06_ev": {"mean": 3.01, "standard_deviation": 0.56, "sites": 5}, "below_conduction_edge_in_hse06_ev": {"mean": 0.52, "standard_deviation": 0.44, "sites": 5}, "above_valence_edge_by_site_in_hse06_ev": [3.79, 2.59, null, 3.32, 2.38, 2.97], "notes_on_hse06": ["At 1 of the 6 sites it lies within the conduction band.", "At 1 of the 6 sites there is no value, as a carrier lay away from the defect, the orbital nearest the gap wasn't the defect's, the changed state wasn't found on it, or a calculation failed. The mean leaves such sites out."]}, {"from_charge": "−1", "to_charge": "0", "above_valence_edge_in_hse06_ev": {"mean": 0.98, "standard_deviation": 0.43, "sites": 4}, "below_conduction_edge_in_hse06_ev": {"mean": 2.57, "standard_deviation": 0.3, "sites": 4}, "above_valence_edge_by_site_in_hse06_ev": [1.46, null, null, 1.08, 0.41, 0.95], "notes_on_hse06": ["At 2 of the 6 sites there is no value, as a carrier lay away from the defect, the orbital nearest the gap wasn't the defect's, the changed state wasn't found on it, or a calculation failed. The mean leaves such sites out."]}], "u_by_charge_in_hse06_ev": {"0": {"mean": -0.42, "standard_deviation": 0.63, "sites": 5}}, "states_in_hse06": [{"charge": "+1", "sites_where_it_is_the_lowest_of_the_charges_tried_somewhere_in_the_gap": 6, "sites_by_unpaired_electrons": {"0": 6}, "bonds_of_the_added_Ge": {"N": {"mean_number": 3.8, "mean_length_angstrom": 1.87}}, "formation_energy_in_r2scan_ev": {"mean": 1.9, "standard_deviation": 0.25, "sites": 6}}, {"charge": "0", "sites_by_where_its_carriers_lie": {"on or beside the defect": 5, "some trapped elsewhere in the film": 1}, "sites_where_it_is_the_lowest_of_the_charges_tried_somewhere_in_the_gap": 2, "sites_by_unpaired_electrons": {"1": 6}, "sites_by_element_with_most_spin": {"Ge": 5, "Al": 1}, "the_guests_spin_and_bonds_are_of": "the 5 of these sites with no carrier elsewhere", "spin_on_the_added_Ge_where_the_state_has_unpaired_electrons": {"mean": 0.44, "standard_deviation": 0.05, "sites": 5}, "bonds_of_the_added_Ge": {"N": {"mean_number": 3.0, "mean_length_angstrom": 1.89}, "Al": {"mean_number": 0.2, "mean_length_angstrom": 2.64}}, "formation_energy_in_r2scan_ev": {"mean": 3.57, "standard_deviation": 0.41, "sites": 6}}, {"charge": "−1", "sites_by_where_its_carriers_lie": {"on or beside the defect": 5, "some trapped elsewhere in the film": 1}, "sites_where_it_is_the_lowest_of_the_charges_tried_somewhere_in_the_gap": 6, "sites_by_unpaired_electrons": {"0": 6}, "the_guests_spin_and_bonds_are_of": "the 5 of these sites with no carrier elsewhere", "bonds_of_the_added_Ge": {"N": {"mean_number": 3.0, "mean_length_angstrom": 1.98}, "Al": {"mean_number": 0.6, "mean_length_angstrom": 2.59}}, "formation_energy_in_r2scan_ev": {"mean": 5.01, "standard_deviation": 1.06, "sites": 6}}], "film": {"cells": 6, "atoms_in_a_cell": {"Al": 54, "N": 54}, "atoms_of_all_its_cells_by_number_of_bonds_in_r2scan": {"Al": {"3": 6, "4": 301, "5": 17}, "N": {"3": 14, "4": 291, "5": 19}}, "density_in_r2scan_rvv10_g_per_cm3": 3.12, "static_dielectric_constant_in_r2scan": 9.81, "electronic_dielectric_constant_in_r2scan": 4.37, "gap_in_hse06_ev": 3.52, "gap_in_r2scan_ev": 2.77, "cells_found_to_trap_one_hole_stably_with_nothing_added_in_hse06": "6 of 6", "level_of_that_hole_above_valence_edge_in_hse06_ev": {"mean": 0.6, "standard_deviation": 0.09, "sites": 6}, "cells_found_to_trap_one_electron_stably_with_nothing_added_in_hse06": "5 of 6", "level_of_that_electron_above_valence_edge_in_hse06_ev": {"mean": 3.32, "standard_deviation": 0.23, "sites": 6}}, "run_times": ["a batch of r²SCAN relaxations in our DFT code, 72 runs (108 atoms): 9 to 540 s each on 16 vCPUs (AMD EPYC, Intel Xeon).", "a batch of r²SCAN single points in our DFT code, 6 runs (108 atoms): 7 to 10 s each on 16 vCPUs (AMD EPYC).", "a batch of HSE06 relaxations in our DFT code, 30 runs (108 atoms): 34 to 461 s each on 16 vCPUs (AMD EPYC).", "a batch of HSE06 single points in our DFT code, 11 runs (108 atoms): 16 to 425 s each on 16 vCPUs (AMD EPYC)."]}